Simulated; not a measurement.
{"formula": "LiAsSe2", "space_group": "Cc", "property": "point defect", "of": {"defect": "Se on As's site"}, "method": {"name": "r²SCAN supercell at one k-point, searched from several starting structures in PBEsol, corrected for its size, and set against HSE06's band edges", "program": "VASP 6.6.1, with our DFT code for the band edges and the permittivity, and pydefect 0.10.1 for the correction"}, "notes": ["Charges from +1 to −1 were calculated, in a supercell of 48 atoms whose images lie 10.7 Å apart. There, at one mean-value k-point, away from Γ, VASP relaxed eleven defect structures with PBEsol, and then, with r²SCAN, the best at each charge that the defect held. A relaxation stops, often at its first step in the second functional, once it is predicted to gain under 4 meV more in the first or 8 meV in the second, and that gain is counted. One that runs out of steps may have up to 50 meV left. The size correction (after Kumagai and Oba) uses a static permittivity of 10.9 to 18.7 by axis."], "caution": "Some of these results are doubtful; see the notes after them.", "structure": {"cell": {"a": 12.48, "b": 5.612, "c": 5.637, "beta": 112.72}, "sites": [["Li", "4a", 0, 0.2323, 0], ["As", "4a", 0.2155, 0.283, 0.6711], ["Se", "4a", 0.0136, 0.2634, 0.5193], ["Se", "4a", 0.2574, 0.2869, 0.2768]], "relaxed_in": "r²SCAN", "starting_structure": "a measured one from the Crystallography Open Database"}, "values": {"host_band_gap_eV": 1.28, "stable_charges": [1, 0, -1], "transition_levels": [{"charges": "+1/0", "above_valence_band_eV": 0.54, "below_conduction_band_eV": 0.74}, {"charges": "0/-1", "above_valence_band_eV": 0.61, "below_conduction_band_eV": 0.67}], "formation_energy_with_fermi_level_at_valence_band_top_eV": {"+1": 0.06, "0": 0.6, "-1": 1.21}, "formation_energy_with_fermi_level_in_mid_gap_eV": 0.57, "growth_for_these_energies": {"favours_the_defect": "most", "chemical_potentials_from_elements_at_0_K_eV": {"Se": 0.0, "As": -0.41}, "in_equilibrium_with": ["elemental Se", "solid Li₂Se from the Materials Project"]}, "opposite_growth": {"chemical_potentials_from_elements_at_0_K_eV": {"Se": -0.27, "As": 0.0}, "in_equilibrium_with": ["elemental As", "solid Li₂Se from the Materials Project"], "adds_to_formation_energy_eV": 0.68}, "unpaired_electrons": {"+1": 0, "0": 1, "-1": 0}, "capture_of_a_carrier": {"charge_before": 0, "captures": "electron", "zero_phonon_line_eV": 0.67, "relaxation_energy_eV": 0.27, "mean_phonon_energy_meV": 19, "huang_rhys_factor": 14.1, "classical_barrier_to_nonradiative_capture_eV": 0.15, "emission_peak_if_radiative_eV": 0.41, "emission_width_at_300_K_eV": 0.28}}, "ground_state": {"method": "r²SCAN", "program": "our DFT code", "energy_above_hull_meV_per_atom": 0, "magnetic_order": "none"}, "notes_on_the_results": {"notes": ["Aligned by the mean electrostatic potential, HSE06's valence-band top lies 0.21 eV below r²SCAN's, and its conduction-band bottom 0.15 eV above r²SCAN's, whose gap is 0.92 eV with the supercell's settings. Unless it is said below, a deep level stays put while those edges move, so its depth changes by that edge's shift.", "At a charge of +1, it has 3 Se at 2.30 to 2.50 Å, where As had 3 Se at 2.33 to 2.49 Å. At a charge of 0, with one unpaired electron and 50% of the atoms' spin on two Se, it has 2 Se at 2.30 to 2.40 Å, where As had 3 Se at 2.33 to 2.49 Å (of which 1 Se is now 2.91 Å away). At a charge of −1, it has 2 Se at 2.34 to 2.38 Å, where As had 3 Se at 2.33 to 2.49 Å (of which 1 Se is now 3.14 Å away), and lies 0.3 Å off the site.", "At a charge of 0 the defect can capture an electron from the conduction-band bottom, which frees 0.67 eV. The atoms then move, by 2.9 amu^½ Å in mass-weighted distance, and give 0.27 eV to phonons, so the emission peaks at 0.41 eV. Of that relaxation, 0.07 eV is the correction for the cell's size, mostly for the ions' polarisation beyond it. The motion and its forces are only those within the cell. By the forces that set off that motion, the phonons' mean energy is 19 meV, and so the Huang–Rhys factor is 14. That makes the band 0.17 eV wide at half its height in the cold, and 0.28 eV at 300 K. The two states' parabolas cross 0.15 eV up, which is the classical barrier to capture without light. Any error in HSE06's gap passes into these energies. Stiff modes rule the phonons' mean energy, so the Huang–Rhys factor is a lower bound. In our tests in GaN, this method's emission peaks were 0.15 to 0.9 eV too low.", "With the Fermi level less than 0.07 eV below the conduction-band bottom its energy is below zero, so it would form until it had pushed the Fermi level back.", "The charge 0 is stable by only 0.04 eV, which is within this method's error, so it may not be stable at all. Only the nearest neighbours are listed, so longer bonds may be left out.", "The remaining notes are on the crystal's structure and ground state.", "Learned potentials relaxed some other structures of this formula and put them higher, and DFT didn't calculate them, so one may still be lower.", "At its size, the gap in r²SCAN is typically 20 to 40% too narrow, by our tests, and can be under half the real one."], "on_the_method": {"known_error": "This sort of defect wasn't checked systematically, but donors' levels deeper than 0.1 eV were 0.4 eV from measured ones on average, and anion vacancies' 0.6 eV; formation energies were 0.5 eV off for Schottky and Frenkel pairs, nearly all in halides, and a like calculation of neutral oxygen vacancies was 0.8 eV off."}}, "run_times": {"this_property": ["Our DFT code, r²SCAN single point (8 atoms, 48 k-points): 11 s on 4 vCPUs (AMD EPYC).", "Our DFT code, HSE06 single point with band energies (8 atoms, 100 k-points, bands at 3 k-points): 2.2 min on 16 vCPUs (AMD EPYC).", "Our DFT code, r²SCAN single point with band energies (8 atoms, 5×5×5 k-mesh, bands at 4 k-points): 14 s on 4 vCPUs (AMD EPYC).", "Our DFT code, r²SCAN DFPT Γ-point phonons, permittivity and Born charges with their ground state (8 atoms, 128 k-points, 432-point k-mesh for the density and further k-points of its own for the field's response): 2.6 min on 16 vCPUs (AMD EPYC).", "pydefect, finite-size charge corrections, 12 runs: 3 to 4 s each on 4 vCPUs (AMD EPYC), summing to 41 s.", "Its runs, timed or not, include those on the perfect crystal, and any on an element, but not those behind its hull of competing phases."]}}